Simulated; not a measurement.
{"material": "amorphous Si₅₆Al₂₃B₂₁ oxynitride with 40% N", "nominal_atomic_percent": {"Al": 9.26, "B": 8.46, "N": 23.89, "O": 35.84, "Si": 22.55}, "how_its_cells_were_made": "The learned potential PET-MAD-S 1.6 cooled 6 melts of about 98 atoms (starting temperature 4100 to 4500 K) at 110 to 120 K/ps, with its pressure corrected to DFT's, to 45% of their starting temperature, and then to 300 K in a few ps. VASP, in r²SCAN+rVV10 without spin, then relaxed each glass's atoms and volume at 0 K. Springs kept the hot anions from pairing. So fast a quench leaves more disorder than a real glass has, and the composition may really crystallise or unmix.", "caution": "Some of these results are doubtful; see the notes after them.", "cell": "Number 6 of 6. One cell's values scatter about the glass's.", "atoms_in_the_cell": {"Al": 9, "B": 9, "N": 24, "O": 35, "Si": 22}, "structure": {"method": "A learned potential's quench, last relaxed in r²SCAN+rVV10 by our DFT code.", "cubic_cell_side_angstrom": 10.425, "positions_angstrom": {"Al": [[9.03, 9.82, 1.19], [2.67, 3.16, 9.09], [7.94, 7.39, 2.02], [0.59, 7.61, 8.96], [6.65, 7.32, 4.7], [2.02, 2.01, 1.39], [6.42, 0.4, 7.52], [3.25, 4.46, 4.72], [0.72, 7.43, 1.33]], "B": [[8.33, 5.4, 4.12], [0.03, 7.07, 6.43], [8.24, 6.23, 7.13], [7.26, 8.91, 9.84], [1.39, 5.12, 3.14], [5.19, 8.5, 2.62], [5.59, 2.86, 9.04], [5.99, 5.3, 6.75], [3.34, 8.42, 4.06]], "N": [[6.6, 9.32, 8.73], [4.37, 3.1, 5.21], [5.19, 9.92, 2.47], [5.57, 1.99, 7.84], [7.91, 5.73, 1.23], [4.41, 3.23, 9.74], [5.59, 6.31, 5.82], [0.11, 1.14, 7.94], [2.92, 5.57, 6.15], [8.39, 6.85, 4.01], [1.93, 7.94, 10.3], [9.14, 7.12, 6.92], [4.27, 8.77, 10.14], [4.16, 7.26, 8.17], [3.89, 7.82, 2.83], [7.89, 8.5, 0.49], [1.64, 6.21, 2.38], [3.94, 5.94, 0.64], [2.61, 0.19, 1.17], [9.84, 8.32, 2.38], [3.65, 8.24, 5.45], [7.32, 5.25, 7.32], [1.4, 4.13, 4.05], [8.01, 0.57, 6.54]], "O": [[8.62, 2.93, 7.49], [10.06, 2.2, 5.43], [0.95, 6.64, 7.48], [6.81, 3.43, 9.43], [7.6, 10.36, 3.83], [2.74, 9.64, 3.8], [4.67, 9.83, 7.36], [10.24, 4.44, 1.03], [7.71, 0.55, 1.47], [0.37, 2.09, 2.05], [3.93, 5.2, 3.32], [9.33, 2.32, 10.24], [9.29, 4.61, 4.64], [5.1, 4.45, 7.33], [10.13, 6.8, 10.35], [7.14, 4.86, 3.65], [6.84, 8.77, 5.64], [2.05, 4.81, 8.82], [8.21, 3.15, 2.03], [9.01, 4.87, 9.19], [4.63, 0.48, 5.19], [5.98, 1.85, 3.31], [9.47, 9.27, 5.0], [3.43, 1.55, 3.13], [6.33, 7.76, 2.88], [2.96, 2.75, 7.42], [2.19, 10.4, 6.39], [2.35, 10.34, 8.94], [1.48, 2.15, 10.02], [10.26, 10.37, 0.05], [0.59, 4.26, 6.61], [2.95, 3.51, 1.36], [0.46, 7.23, 5.13], [5.69, 4.05, 1.57], [0.44, 8.96, 7.92]], "Si": [[6.65, 0.5, 2.68], [4.64, 1.83, 4.22], [3.56, 7.15, 9.89], [1.26, 10.31, 7.71], [9.64, 2.93, 1.32], [0.05, 1.35, 9.65], [2.74, 9.56, 10.3], [9.31, 1.66, 6.81], [3.51, 0.01, 2.55], [7.98, 9.87, 5.31], [9.23, 5.44, 0.23], [7.9, 4.01, 8.4], [3.42, 6.29, 2.27], [4.31, 4.15, 0.72], [9.75, 7.95, 4.11], [7.17, 4.41, 2.07], [4.05, 6.8, 6.41], [4.98, 8.75, 8.59], [4.48, 2.96, 6.91], [3.68, 9.87, 6.01], [1.75, 5.16, 7.27], [0.12, 3.73, 5.15]]}}, "density": {"method": "The volume that VASP's r²SCAN+rVV10 gave after the learned potential's quench.", "known_error": "It was 4% from the measured density (root mean square) in 45 oxide glasses and dense films.", "g_per_cm3": 2.72}, "thermal_conductivity": {"method": "Calculated by the harmonic theory of Allen and Feldman, in r²SCAN+rVV10 without spin, by our plane-wave PAW DFT code. That relaxed the cell's atoms again at its volume, to 0.003 eV/Å, and found its force constants by perturbation theory, at 500 eV and Γ. They were interpolated to 4×4×4 wavevectors, with the long-ranged forces of the Born charges. A mode's diffusivity sums its couplings to the others by the heat flux, and we gave that sum's delta function a Gaussian's standard deviation of 1.7 meV, which is four spacings of the lower half of the modes. The modes have Bose–Einstein statistics, and the structure is frozen at every temperature. Anharmonicity, the long free paths of sound waves, any electrons' heat and a film's interfaces are left out.", "known_error": "It usually reads low, and it failed its check on films. For about 55 bulk oxide glasses at room temperature, it gave a median 0.8 of the measured value, and 0.65 to 1.1 for eight in ten. About a quarter of those were measured as diffusivities, which we multiplied by our own heat capacities. For 19 oxide and nitride films the median was 0.8 too, but that range was 0.5 to 1.6, and it predicted the changes between one laboratory's films no better than assuming none. In–Zn and In–Ga–Zn oxides read 0.45 to 0.75, and no oxide of Hf or Zr could be checked. Other temperatures are nearly unchecked, and the cold values can be much lower still, as Si₃N₄'s was at 100 K.", "at_300_k_w_per_m_k": 1.07, "along_x_y_and_z_at_300_k_w_per_m_k": [1.02, 1.09, 1.12], "by_temperature_w_per_m_k": {"100 K": 0.435, "150 K": 0.671, "200 K": 0.847, "250 K": 0.977, "300 K": 1.07, "400 K": 1.2, "500 K": 1.28, "600 K": 1.33}}, "dielectric_response": {"method": "Perturbation theory in r²SCAN+rVV10 by our DFT code, on a shifted 2×2×2 mesh, with the ions' part from the harmonic modes at Γ. One soft mode can dominate that part in a cell.", "known_error": "These weren't themselves checked against measurements. In 356 oxide cells both constants were a median 2% above those of a method in VASP, whose static constant erred by about 25% against measured oxides. That one was 1.6 to 1.8 times too high for five of nine films with much La or Zr, and only 0.4 to 0.6 of the four highest measured constants, those of Nb₂O₅, SrTa₂O₆, LaLuO₃ and a bismuth borate.", "electronic_dielectric_constant": 3.05, "static_dielectric_constant": 6.55, "mean_born_charges_e": {"Al": 2.82, "B": 2.0, "N": -2.12, "O": -1.83, "Si": 3.25}}, "notes_on_the_results": {"caution": ["In this cell, as last relaxed in r²SCAN+rVV10 by our DFT code, boron has only two neighbours within 2 Å at 3 of 9 sites. The learned potential's fast quench often leaves such atoms, which a real glass needn't have. In r²SCAN+rVV10, cells with them typically have a harmonic mode at 1,800 to 2,100 cm⁻¹, which cells without them lack."]}, "run_times": ["r²SCAN+rVV10 relaxation, perturbation theory with a field and Allen–Feldman sums in our DFT code (99 atoms): 247 s on 16 vCPUs (AMD EPYC)."]}